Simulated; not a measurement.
{"formula": "Pb2NbO2(SeO3)2Cl", "space_group": "P2_1", "property": "an insulator's quasiparticle gap, with spin–orbit coupling", "method": {"name": "G₀W₀ with spin–orbit coupling, starting from the crystal as relaxed in r²SCAN", "program": "dft", "run_in": "G₀W₀ with spin–orbit coupling", "as_run": ["G₀W₀ from r²SCAN, by the DFT code, on the structure that r²SCAN relaxed in the DFT code, with the screening's full dependence on frequency and without phonons. Each band edge is then moved as spin–orbit coupling moves it in r²SCAN."], "by_quantity": ["band gap, least direct gap: G₀W₀ from r²SCAN, plus r²SCAN's shift by spin–orbit coupling"], "in_general": "One step of many-body perturbation theory corrects the band edges, usually r²SCAN's. With elements beyond Ni, each then moves as spin–orbit coupling moves it in r²SCAN. Excitons and phonons are left out. On 23 heavy-atom crystals it missed measured gaps by 0.2 eV on average and 0.9 at worst, mostly too wide. Beyond those, CsF's was 0.8 too narrow. Copper's filled d levels make gaps about 1 eV too narrow, probably partly because our basis is incomplete. The DFT code calculates the quasiparticle levels, and r²SCAN's with and without the coupling. Our own scripts extrapolate the first in plane waves and k-points, interpolate them onto the crystal's denser bands, and add the coupling's effect.", "caveats": ["No parameter was fitted to measurement, but r²SCAN is G₀W₀'s usual start here because it came nearest to measured gaps in tests, which may have included this crystal."]}, "notes": ["G₀W₀ from r²SCAN, by the DFT code, on the structure that r²SCAN relaxed in the DFT code, with the screening's full dependence on frequency and without phonons. Each band edge is then moved as spin–orbit coupling moves it in r²SCAN."], "caution": "Some of these results are doubtful; see the notes after them.", "values": {"band_gap_by_G₀W₀_plus_r²SCAN's_shift_by_spin–orbit_coupling_in_eV": 4.39, "least_direct_gap_by_G₀W₀_plus_r²SCAN's_shift_by_spin–orbit_coupling_in_eV": 4.48, "excess_of_the_least_direct_gap_over_the_band_gap_by_G₀W₀_plus_r²SCAN's_shift_by_spin–orbit_coupling_in_eV": 0.09}, "structure": {"cell": {"a": 8.656, "b": 5.429, "c": 10.803, "beta": 112.31}, "sites": [["Pb", "2a", 0.1837, 0, 0.202], ["Pb", "2a", 0.3122, 0.4523, 0.5213], ["Nb", "2a", 0.342, 0.4465, 0.9302], ["Se", "2a", 0.1142, 0.9479, 0.7932], ["Se", "2a", 0.483, 0.4443, 0.2715], ["Cl", "2a", 0.1421, 0.9306, 0.4523], ["O", "2a", 0.0918, 0.3998, 0.2654], ["O", "2a", 0.1262, 0.2184, 0.8807], ["O", "2a", 0.1759, 0.7344, 0.923], ["O", "2a", 0.3185, 0.3815, 0.1267], ["O", "2a", 0.3289, 0.505, 0.7648], ["O", "2a", 0.421, 0.6967, 0.3339], ["O", "2a", 0.4383, 0.2198, 0.3672], ["O", "2a", 0.4695, 0.1415, 0.9637]], "relaxed_in": "r²SCAN", "starting_structure": "a measured one from the Crystallography Open Database"}, "notes_on_the_results": {"notes": ["Band gap in G₀W₀, with spin–orbit coupling: 4.39 eV, indirect, from a point near k = (0, 0.33, 0.5) to Γ. The least direct gap is 4.48 eV, at the zone-boundary point k = (0, 0, 0.5). Here k is in the reciprocal axes of the conventional cell. Without the coupling the band gap is 4.40 eV. The steps and the error that follow are of that gap.", "In r²SCAN, G₀W₀'s two edge states lie 2.77 eV apart. With bare exact exchange in place of r²SCAN's exchange and correlation they would lie 12.0 eV apart, so screening takes back 7.6 eV. The quasiparticles' weights Z are 0.78 at the top and 0.78 at the bottom.", "Convergence: 16 k-points, with the screening and the empty bands cut off at 100 eV, give an unconverged 4.21 eV. Extrapolating the mesh, from 4 and 16 points, changes that by −0.01 eV. Extrapolating the basis, by runs with harder PAW files and cutoffs of up to 260 eV on a coarser mesh, and by a remainder that is fitted to higher cutoffs in small cells, changes it by +0.20 eV. An edge lies between the mesh's points, where the correction is interpolated. The numerical error is about ±0.06 eV, mostly from the basis."], "on_the_method": {"caveats": ["An edge lies between the mesh's points, where the correction is interpolated. The numerical error is about ±0.06 eV, mostly from the basis."], "uncertainty_of_the_calculation": {"band gap": "0.06 eV"}}}, "run_times": {"this_calculation": ["G₀W₀@r²SCAN quasiparticle energies with their ground state, 3 runs (28 atoms): from 22 s (2 k-points, 1,194 bands, 100 eV screening cutoff) to 67 s (4 k-points, 1,194 bands, 100 eV screening cutoff) on 4 vCPUs (AMD EPYC), summing to 2.2 min.", "G₀W₀@r²SCAN quasiparticle energies with their ground state, 2 runs (28 atoms): 79 s (16 k-points, 1,194 bands, 100 eV screening cutoff) and 90 s (2 k-points, 4,615 bands, 260 eV screening cutoff) on 60 vCPUs (AMD EPYC).", "G₀W₀@r²SCAN quasiparticle energies with their ground state (28 atoms, 2 k-points, 2,404 bands, 165 eV screening cutoff): 66 s on 16 vCPUs (Intel Xeon).", "r²SCAN single point with band energies, 2 runs (28 atoms, 24 k-points): 16 s (bands at 3 k-points) and 17 s (bands at 2 k-points) on 4 vCPUs (AMD EPYC).", "r²SCAN+SOC single point with band energies (28 atoms, 24 k-points, with a search for the band edges over many further k-points): 89 s on 16 vCPUs (Intel Xeon).", "Together these used 3.7 vCPU-hours."]}}